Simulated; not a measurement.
{"material": "amorphous Ti₅₆Si₂₁Zr₁₇Ge₆ oxide", "family": "optical oxide films and glasses", "design": {"base": "Ti", "second": "Ge", "second_percent": 6, "third": "Si", "third_percent": 21, "fourth": "Zr", "fourth_percent": 17}, "nominal_atomic_percent": {"Ge": 2.0, "O": 66.67, "Si": 7.0, "Ti": 18.67, "Zr": 5.67}, "method": "One cell of this glass, which learned potentials quenched from the melt and DFT then relaxed. One cell's values scatter about the glass's. Springs kept the hot anions from pairing. So fast a quench leaves more disorder than a real glass has, and the composition may really crystallise or unmix. VASP then calculated the cells in r²SCAN+rVV10 at one k-point, without spin. A cell counts as relaxed if no force is over 0.15 eV/Å. A learned potential proposes how the ions follow a strain or a field, and directions in which it slides are pinned. That can leave one cell's modulus a fifth too high. The moduli are Voigt's averages, an upper bound. Neighbours are counted within 1.32 times the cation's usual distance to its three nearest anions, and their means are over the cations. The mean bond length averages each kind of bond's median. The formation energy is from the elements' crystals and molecules, whose runs had their own cutoff and k-meshes, with no correction. The electrons' responses are plain r²SCAN's. The spectrum is of independent electrons on a finer mesh, with the empty bands raised by HSE06's shift. Tauc's line is fitted where α is 30,000 to 200,000 per cm, and no gap is given where it ends well below the cells' lowest transitions. The index is at 633 nm, from ε∞ in a finite field, with that spectrum's dispersion.", "check_against_measurements": {"summary": "Against measurements on dense films and bulk glasses of oxides and oxynitrides, this method's mean error, and its root-mean-square error in a change, were: density 1% low and 5% (45 cases); Young's modulus 18% low and 21% (29 cases); index 1% high and 3% (34 cases); dielectric constant κ 3% low and 37% (76 cases); Tauc gap 13% low and 23% (31 cases, and 1 with no value). Over amorphous materials of all sorts, they were 1% high and 2% for 50 bond lengths, and 1% high and 13% for 53 coordination numbers. No formation energy or thermal conductivity was compared.", "properties": {"density": {"bar": "met", "least_change_taken_as_resolved": "12%"}, "Young's modulus": {"bar": "missed, with an error in a change of 21% (23% among films), against a bar of 11% and 64% for predicting no change", "least_change_taken_as_resolved": "26%"}, "refractive index": {"bar": "missed, with an error in a change of 4.1% among films, against a bar of 3.5% and 19% for predicting no change", "least_change_taken_as_resolved": "7%"}, "dielectric constant κ": {"bar": "missed, with an error in a change of 37% (45% among films), against a bar of 15% and 90% for predicting no change", "least_change_taken_as_resolved": "57%"}, "Tauc gap": {"bar": "missed, with an error in a change of 23%, against a bar of 9% and 39% for predicting no change", "least_change_taken_as_resolved": "26%"}, "mean bond length": {"bar": "missed, with an error in a change of 2.7% among films, against a bar of 2% and 22% for predicting no change", "least_change_taken_as_resolved": "4%"}, "mean coordination number": {"bar": "missed, with an error in a change of 13% (15% among films), against a bar of 10% and 69% for predicting no change", "least_change_taken_as_resolved": "17%"}}}, "atoms_in_the_cell": {"Ge": 2, "O": 68, "Si": 7, "Ti": 19, "Zr": 6}, "density_g_per_cm3": 3.879, "youngs_modulus_gpa": 98.973, "mean_coordination": 5.235, "mean_bond_length_angstrom": 1.93, "formation_energy_ev_per_atom": -3.173, "bulk_modulus_gpa": 72.047, "shear_modulus_gpa": 38.934, "failures": [], "structure_from_the_learned_potential": {"cubic_cell_side_angstrom": 10.741, "positions_angstrom": {"Ge": [[6.105, 10.291, 6.619], [8.245, 3.138, 10.692]], "O": [[1.082, 8.741, 4.488], [6.985, 10.163, 9.523], [8.851, 4.651, 10.11], [5.79, 8.418, 0.206], [1.949, 0.603, 7.98], [9.694, 4.476, 4.063], [9.643, 9.655, 3.302], [2.572, 8.95, 6.748], [5.725, 6.015, 7.634], [7.524, 10.243, 5.461], [6.289, 8.679, 7.513], [1.71, 3.669, 1.287], [8.8, 7.046, 3.595], [8.636, 7.975, 6.345], [1.726, 9.511, 10.03], [2.723, 6.028, 1.784], [8.559, 10.475, 1.004], [0.269, 8.391, 7.622], [8.29, 7.034, 0.827], [6.091, 0.919, 1.231], [6.191, 7.658, 5.027], [2.351, 0.28, 5.027], [7.996, 4.01, 7.753], [5.068, 7.268, 2.362], [10.335, 5.267, 8.087], [9.449, 8.662, 9.923], [4.297, 3.318, 1.383], [6.848, 1.044, 7.349], [10.55, 0.669, 10.159], [1.478, 4.806, 3.611], [0.387, 6.499, 5.221], [0.808, 6.967, 9.868], [1.42, 10.496, 1.875], [7.355, 3.594, 4.026], [4.278, 10.309, 2.827], [2.722, 1.603, 0.197], [4.769, 2.754, 8.602], [9.064, 10.26, 7.974], [5.75, 3.465, 6.227], [10.204, 10.514, 5.536], [5.731, 5.745, 10.558], [3.797, 6.714, 5.896], [6.432, 3.119, 10.69], [5.221, 2.121, 3.75], [2.721, 1.804, 2.959], [3.169, 5.055, 9.232], [1.948, 6.52, 7.434], [8.809, 2.257, 5.644], [1.099, 2.894, 9.052], [8.484, 3.049, 1.673], [0.036, 5.663, 1.464], [8.194, 6.655, 8.373], [6.555, 9.253, 2.691], [7.59, 5.52, 5.594], [7.795, 1.267, 3.266], [8.21, 1.695, 9.686], [4.888, 10.097, 5.272], [10.618, 1.771, 3.489], [3.922, 1.705, 6.178], [3.819, 7.801, 8.812], [4.72, 10.536, 7.873], [6.791, 5.269, 2.315], [4.583, 10.475, 10.279], [0.77, 3.965, 6.011], [3.06, 8.524, 1.236], [0.38, 8.29, 1.356], [3.371, 4.248, 6.92], [3.314, 7.892, 3.843]], "Si": [[1.419, 5.069, 2.02], [1.621, 9.253, 0.897], [2.828, 2.52, 1.521], [8.824, 5.152, 8.541], [4.404, 3.015, 6.984], [3.448, 7.359, 2.303], [0.387, 4.913, 4.792]], "Ti": [[2.183, 7.565, 5.633], [6.923, 7.026, 6.708], [5.255, 10.074, 1.273], [3.896, 6.15, 7.609], [5.224, 9.002, 9.269], [3.949, 0.956, 4.102], [6.532, 6.766, 1.05], [5.214, 8.622, 3.967], [3.062, 10.739, 6.79], [9.094, 2.559, 3.708], [10.145, 7.105, 0.468], [7.468, 3.646, 6.034], [8.087, 10.307, 2.677], [9.328, 8.379, 8.088], [7.992, 5.474, 3.724], [8.802, 0.456, 6.349], [1.424, 1.229, 9.638], [1.721, 8.011, 8.773], [8.957, 10.527, 9.981]], "Zr": [[0.82, 10.723, 3.761], [1.374, 4.456, 7.873], [4.598, 4.193, 10.24], [9.894, 8.236, 4.792], [6.128, 1.169, 9.377], [6.353, 2.8, 2.289]]}}, "structure_relaxed_by_dft": {"cubic_cell_side_angstrom": 10.731, "positions_angstrom": {"Ge": [[6.146, 10.281, 6.602], [8.224, 3.138, 10.673]], "O": [[1.104, 8.762, 4.513], [6.974, 10.152, 9.514], [8.862, 4.644, 10.092], [5.808, 8.421, 0.212], [1.972, 0.622, 8.001], [9.681, 4.479, 4.072], [9.665, 9.659, 3.343], [2.58, 8.958, 6.782], [5.721, 5.982, 7.632], [7.583, 10.234, 5.443], [6.286, 8.665, 7.491], [1.695, 3.628, 1.285], [8.811, 7.052, 3.62], [8.624, 7.946, 6.356], [1.698, 9.488, 10.004], [2.722, 5.997, 1.766], [8.522, 10.428, 1.03], [0.266, 8.394, 7.545], [8.283, 7.009, 0.822], [6.057, 0.942, 1.199], [6.208, 7.631, 5.019], [2.377, 0.258, 5.036], [7.976, 3.987, 7.747], [5.053, 7.274, 2.343], [10.303, 5.288, 8.031], [9.422, 8.649, 9.918], [4.282, 3.314, 1.405], [6.858, 1.061, 7.336], [10.532, 0.658, 10.156], [1.483, 4.772, 3.603], [0.414, 6.49, 5.205], [0.779, 6.958, 9.817], [1.388, 10.481, 1.858], [7.355, 3.604, 4.013], [4.268, 10.288, 2.815], [2.736, 1.589, 0.192], [4.748, 2.761, 8.587], [9.046, 10.222, 7.975], [5.737, 3.477, 6.207], [10.243, 10.552, 5.566], [5.7, 5.752, 10.546], [3.828, 6.776, 5.91], [6.414, 3.141, 10.673], [5.216, 2.117, 3.751], [2.706, 1.764, 2.966], [3.155, 5.064, 9.224], [1.953, 6.529, 7.409], [8.801, 2.257, 5.61], [1.077, 2.912, 9.06], [8.463, 3.064, 1.671], [0.036, 5.633, 1.456], [8.153, 6.639, 8.378], [6.544, 9.25, 2.724], [7.599, 5.502, 5.601], [7.775, 1.265, 3.245], [8.185, 1.675, 9.695], [4.92, 10.083, 5.258], [10.621, 1.805, 3.47], [3.918, 1.705, 6.175], [3.812, 7.796, 8.807], [4.749, 10.538, 7.872], [6.765, 5.291, 2.324], [4.566, 10.443, 10.257], [0.775, 3.952, 6.015], [3.026, 8.5, 1.219], [0.356, 8.259, 1.346], [3.363, 4.266, 6.903], [3.298, 7.867, 3.827]], "Si": [[1.419, 5.037, 2.013], [1.59, 9.233, 0.883], [2.826, 2.492, 1.531], [8.802, 5.142, 8.52], [4.395, 3.029, 6.969], [3.429, 7.341, 2.282], [0.395, 4.898, 4.789]], "Ti": [[2.19, 7.582, 5.632], [6.92, 6.998, 6.697], [5.254, 10.079, 1.27], [3.91, 6.161, 7.614], [5.231, 8.987, 9.262], [3.963, 0.933, 4.111], [6.521, 6.756, 1.046], [5.206, 8.583, 3.962], [3.082, 0.008, 6.812], [9.078, 2.566, 3.659], [10.132, 7.061, 0.452], [7.463, 3.616, 6.022], [8.091, 10.282, 2.721], [9.328, 8.35, 8.087], [7.983, 5.491, 3.727], [8.828, 0.478, 6.368], [1.405, 1.251, 9.64], [1.705, 8.021, 8.73], [8.926, 10.499, 9.991]], "Zr": [[0.833, 0.028, 3.756], [1.37, 4.479, 7.872], [4.575, 4.189, 10.238], [9.909, 8.235, 4.828], [6.094, 1.165, 9.361], [6.328, 2.824, 2.296]]}}, "run_times": ["melt and quench on the learned potential PET-MAD-S 1.6 (with VASP's single points, to correct its pressure), 6 runs (99 to 102 atoms): 6,734 to 10,673 s each on 4 vCPUs (AMD EPYC).", "r²SCAN+rVV10 relaxation in VASP, 6 runs (99 to 102 atoms): 1,105 to 4,329 s each on 16 vCPUs (AMD EPYC, Intel Xeon).", "r²SCAN response to a field in VASP, 4 runs (99 to 102 atoms): 1,321 to 2,678 s each on 16 vCPUs (AMD EPYC).", "r²SCAN+rVV10 force constants in VASP, 4 runs (99 to 102 atoms): 1,000 to 1,844 s each on 16 vCPUs (AMD EPYC, Intel Xeon).", "r²SCAN+rVV10 elastic constants in VASP, 6 runs (99 to 102 atoms): 1,814 to 4,927 s each on 16 vCPUs (AMD EPYC, Intel Xeon).", "HSE06 levels in VASP, 4 runs (99 to 102 atoms): 163 to 270 s each on 16 vCPUs (AMD EPYC, Intel Xeon).", "r²SCAN optical spectrum in VASP, 4 runs (99 to 102 atoms): 559 to 922 s each on 16 vCPUs (AMD EPYC)."]}